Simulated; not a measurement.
{"formula": "Fe5Ni7", "space_group": "C2/m", "property": "orbital make-up of the electronic states", "method": {"name": "r²SCAN, with Löwdin's projections of the states", "program": "our DFT code", "known_error": "In our tests on 61 crystals, our DFT code and VASP agreed within 0.05 eV on a centre and 1 point on a share nine times in ten, but another choice of orbitals often changes a share by 10 to 60% of itself, and typically moves a centre by 0.1 eV, or by 0.3 for an early metal's d and 0.7 for a metal's p."}, "notes": ["Our DFT code projects the states on free atoms' orbitals, made orthogonal by Löwdin's method, and our own script averages over energy, so counts and shares are approximate.", "A shell's centre is the mean energy of the middle 80% of its filled states, over all its element's atoms, and its marks are the means around their 10% and 90% points. Its count includes its share of the bonds, so a formally empty shell has one too.", "Energies are from the Fermi level, and states are counted down to −12 eV. A shell may have gaps between its marks, so its centre is a mean and needn't be a level. Weight in a distant band can pull a mark far out, and the centre too.", "Densities of states are of both spins, and are converged to about 5%, except beside narrow peaks and in dips. Those at the Fermi level are averaged over about 0.1 eV, so beside a steep edge they take in its tail.", "The rest of the states lies in shells that aren't named, such as most elements' outer s, or in no orbital, as between the atoms. Most metals' empty p shells aren't projected on, so their neighbours' counts and shares take in part of that weight.", "The remaining notes are on the crystal's structure and ground state.", "r²SCAN puts the magnetic metals Cr, Fe and Co too low in energy beside many of their compounds, so one that has been made can seem unstable, most of all where that element is among its competing phases.", "r²SCAN can give a metal moments that are too large, or that the real one lacks, and can choose the wrong order."], "structure": {"cell": {"a": 12.715, "b": 2.553, "c": 9.204, "beta": 116.79}, "sites": [["Fe", "2a", 0, 0, 0], ["Fe", "4i", 0.1625, 0, 0.4882], ["Fe", "4i", 0.2948, 0, 0.2462], ["Ni", "2d", 0, 0.5, 0.5], ["Ni", "4i", 0.0376, 0, 0.749], ["Ni", "4i", 0.3348, 0, 0.0029], ["Ni", "4i", 0.3691, 0, 0.7543]], "relaxed_in": "r²SCAN", "starting_structure": "a calculated one from the Alexandria database"}, "values": {"filled_shells": {"Fe 3d": {"electrons_per_atom": 6.7, "centre_eV": -3.12, "lower_mark_eV": -5.1, "upper_mark_eV": -1.0}, "Ni 3d": {"electrons_per_atom": 8.8, "centre_eV": -2.32, "lower_mark_eV": -4.3, "upper_mark_eV": -0.9}}, "states_at_the_fermi_level_per_eV_per_atom": 0.65, "mean_states_per_eV_per_atom_in_ranges_from_the_fermi_level": {"−1.5 to 0 eV": 1.41, "−0.3 to 0 eV": 0.69, "0 to 0.3 eV": 0.71, "0 to 1.5 eV": 0.79}, "shares_at_the_fermi_level_percent": {"Ni 3d": 53, "Fe 3d": 30, "the rest": 17}, "states_at_the_fermi_level_per_eV_per_atom_of_its_element": {"Fe 3d": 0.47, "Ni 3d": 0.59}}, "ground_state": {"method": "r²SCAN", "program": "our DFT code", "energy_above_hull_meV_per_atom": 60, "magnetic_order": "ferromagnetic"}, "notes_on_the_results": {"notes": ["Within 1.5 eV of the Fermi level the density of states, per eV and atom and averaged over about 0.1 eV, is highest (2.65) at −1.35 eV. Within 1.5 eV of the Fermi level it is lowest (0.65) at the Fermi level.", "The remaining notes are on the crystal's structure and ground state.", "Another structure of this formula, one from Alexandria in space group C2/m too but with its atoms arranged differently, lies 14 meV per atom below the crystal."]}, "run_times": {"this_property": ["Our DFT code, r²SCAN single point with density of states (12 atoms, 14×14×14 k-mesh, 27×27×27 k-mesh for the density of states, spin-polarised): 16 min on 16 vCPUs (AMD EPYC)."]}}